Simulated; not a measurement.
{"formula": "KC3O5N4H", "space_group": "P-1", "property": "phonon spectrum", "method": {"name": "harmonic phonons by finite displacements in r²SCAN", "program": "The DFT code for the forces and phonopy 4.13 for the interpolation, with our own scripts for the force constants and sums", "known_error": "In our tests of r²SCAN on insulators without moments, the highest optical frequency at Γ, without any longitudinal shift, was typically 1.3% from the measured one (91 crystals) and the entropy at 298 K 1.2% (62), with nine in ten within about 6 and 4%, but one soft polar mode was 30% too low."}, "notes": ["The force constants are from frozen waves at 8 distinct wavevectors, on a superlattice that is at least 13 Å across.", "The LO–TO splitting is from Born charges and ε∞ found by perturbation theory with r²SCAN.", "The optical frequencies at Γ are without the shift of the longitudinal modes.", "The sums over the modes are given whether or not the crystal survives to each temperature, and leave out anharmonicity and thermal expansion.", "An instability between the calculated wavevectors could be missed, as could a weak one to a uniform strain.", "The Debye temperature is that of a Debye spectrum with the same mean frequency, and can lie far from the usual one, which rests on the sound waves.", "The dispersion's lines are in the reciprocal axes of the conventional cell, and run from Γ up to the wave that doubles the primitive cell. A point with * is interpolated, which is least sure for the lowest branches, and can make a real mode imaginary. At ζ = 0 the longitudinal modes have their shift for that direction.", "Wavevectors q are in the reciprocal axes of the conventional cell.", "The remaining notes are on the crystal's structure and ground state.", "The gap in r²SCAN is typically 20 to 30% too narrow, by our tests."], "structure": {"cell": {"a": 6.815, "b": 7.218, "c": 7.836, "alpha": 85.09, "beta": 82.54, "gamma": 65.01}, "sites": [["K", "2i", 0.1909, 0.1642, 0.4354], ["C", "2i", 0.2376, 0.1319, 0.902], ["C", "2i", 0.3903, 0.3282, 0.8403], ["C", "2i", 0.4876, 0.4552, 0.7418], ["O", "2i", 0.1611, 0.7176, 0.7737], ["O", "2i", 0.1991, 0.5404, 0.4042], ["O", "2i", 0.1983, 0.8244, 0.2863], ["O", "2i", 0.2804, 0.1776, 0.0501], ["O", "2i", 0.4222, 0.7771, 0.6247], ["N", "2i", 0.301, 0.2183, 0.7681], ["N", "2i", 0.2961, 0.6356, 0.3193], ["N", "2i", 0.3556, 0.6583, 0.7106], ["N", "2i", 0.3835, 0.3098, 0.0079], ["H", "2i", 0.1588, 0.0292, 0.9064]], "relaxed_in": "r²SCAN", "starting_structure": "a measured one from the Crystallography Open Database"}, "values": {"has_imaginary_modes": false, "highest_frequency_cm-1": 3247, "optical_frequencies_at_gamma_cm-1": [48, 58, 65, 68, 75, 79, 86, 86, 95, 108, 108, 110, 118, 124, 124, 128, 131, 131, 141, 147, 150, 151, 159, 193, 194, 244, 245, 345, 347, 418, 421, 448, 448, 475, 475, 478, 479, 630, 634, 728, 728, 749, 756, 762, 771, 795, 796, 828, 830, 884, 885, 913, 916, 980, 984, 989, 990, 1112, 1116, 1120, 1122, 1167, 1180, 1296, 1297, 1306, 1327, 1367, 1369, 1382, 1392, 1398, 1411, 1487, 1491, 1532, 1541, 1563, 1566, 3245, 3246], "highest_longitudinal_frequency_at_gamma_cm-1": 3247, "frequencies_at_zone_boundary_cm-1": {"q = (0, 0, 1/2)": [29, 35, 47, 48, 58, 63, 69, 76, 82, 85, 93, 97, 105, 108, 113, 113, 122, 126, 126, 133, 137, 143, 145, 149, 155, 158, 194, 195, 244, 245, 346, 347, 419, 420, 447, 448, 476, 477, 478, 479, 630, 634, 728, 728, 749, 755, 764, 770, 795, 796, 830, 831, 884, 887, 913, 916, 981, 984, 989, 990, 1116, 1117, 1120, 1124, 1170, 1178, 1297, 1303, 1304, 1323, 1368, 1369, 1383, 1390, 1398, 1413, 1484, 1502, 1535, 1540, 1566, 1569, 3245, 3246], "q = (0, 1/2, 0)": [32, 45, 49, 53, 59, 63, 71, 81, 87, 89, 92, 95, 102, 109, 115, 118, 123, 125, 129, 132, 136, 138, 146, 151, 159, 160, 185, 188, 244, 247, 348, 350, 416, 420, 448, 449, 475, 476, 477, 478, 633, 634, 729, 729, 749, 756, 762, 770, 795, 796, 830, 830, 885, 885, 915, 916, 981, 983, 988, 990, 1111, 1116, 1122, 1123, 1172, 1188, 1294, 1304, 1310, 1358, 1369, 1374, 1383, 1391, 1401, 1419, 1483, 1492, 1536, 1547, 1564, 1565, 3245, 3246], "q = (1/2, 0, 0)": [33, 39, 44, 53, 58, 64, 65, 77, 81, 84, 87, 99, 102, 108, 112, 120, 121, 126, 128, 132, 136, 144, 149, 150, 157, 158, 188, 188, 244, 245, 348, 348, 418, 421, 448, 449, 475, 475, 478, 479, 631, 636, 728, 728, 749, 756, 762, 770, 795, 796, 830, 831, 884, 885, 915, 916, 982, 983, 989, 989, 1112, 1116, 1120, 1122, 1173, 1188, 1295, 1304, 1312, 1361, 1369, 1375, 1384, 1388, 1400, 1419, 1481, 1494, 1535, 1547, 1563, 1564, 3245, 3246], "q = (1/2, 0, 1/2)": [35, 47, 54, 60, 65, 74, 76, 76, 83, 86, 88, 96, 103, 105, 112, 112, 116, 126, 128, 131, 133, 142, 147, 150, 157, 157, 186, 192, 244, 245, 348, 348, 419, 419, 448, 449, 476, 476, 477, 478, 631, 635, 728, 728, 749, 755, 763, 770, 795, 796, 830, 831, 884, 885, 915, 916, 982, 983, 989, 989, 1112, 1116, 1120, 1122, 1176, 1186, 1296, 1304, 1317, 1354, 1368, 1370, 1385, 1386, 1400, 1416, 1480, 1493, 1537, 1546, 1563, 1565, 3245, 3246], "q = (0, 1/2, 1/2)": [35, 55, 57, 59, 62, 69, 84, 85, 85, 86, 93, 95, 99, 111, 113, 120, 123, 124, 127, 129, 137, 141, 141, 146, 149, 162, 188, 188, 245, 246, 348, 349, 417, 418, 447, 449, 476, 476, 477, 478, 632, 634, 728, 729, 750, 756, 763, 770, 795, 796, 829, 831, 884, 885, 914, 916, 981, 984, 988, 990, 1111, 1116, 1122, 1123, 1176, 1186, 1296, 1304, 1318, 1348, 1369, 1370, 1383, 1387, 1401, 1419, 1481, 1493, 1536, 1548, 1562, 1568, 3245, 3246], "q = (1/2, 1/2, 0)": [44, 46, 52, 57, 60, 61, 65, 75, 79, 82, 90, 91, 109, 110, 116, 119, 119, 120, 127, 132, 134, 135, 141, 156, 160, 164, 183, 192, 243, 244, 348, 348, 416, 420, 447, 448, 476, 477, 480, 480, 631, 633, 728, 729, 749, 756, 762, 770, 794, 796, 830, 832, 884, 885, 914, 914, 982, 983, 988, 990, 1111, 1118, 1126, 1129, 1168, 1180, 1297, 1298, 1305, 1332, 1367, 1369, 1390, 1398, 1400, 1407, 1479, 1496, 1541, 1558, 1563, 1567, 3245, 3246], "q = (1/2, 1/2, 1/2)": [45, 53, 59, 64, 68, 68, 75, 76, 82, 86, 89, 92, 107, 109, 112, 116, 120, 120, 125, 128, 131, 135, 142, 151, 154, 160, 192, 194, 242, 245, 348, 348, 418, 418, 447, 448, 476, 478, 479, 479, 631, 633, 729, 729, 750, 755, 762, 770, 794, 796, 829, 832, 884, 885, 913, 914, 982, 983, 988, 990, 1110, 1118, 1126, 1130, 1170, 1178, 1297, 1303, 1304, 1327, 1367, 1369, 1393, 1394, 1400, 1408, 1479, 1493, 1538, 1559, 1563, 1566, 3245, 3247]}, "dispersion_cm-1": {"(ζ, 0, 0)": {"ζ = 0": [0, 0, 0, 48, 60, 65, 68, 75, 79, 86, 86, 95, 108, 108, 116, 118, 124, 124, 130, 131, 141, 142, 147, 151, 159, 161, 193, 194, 243, 245, 346, 347, 418, 421, 448, 448, 475, 475, 478, 479, 633, 634, 728, 729, 749, 756, 762, 771, 795, 796, 829, 830, 884, 885, 915, 916, 980, 984, 989, 990, 1114, 1116, 1120, 1123, 1167, 1189, 1296, 1297, 1306, 1365, 1369, 1377, 1383, 1392, 1399, 1411, 1487, 1497, 1532, 1543, 1564, 1566, 3245, 3246], "ζ = 1/4*": [21, 25, 46, 53, 60, 62, 66, 72, 76, 85, 88, 94, 107, 111, 115, 118, 121, 126, 130, 132, 137, 144, 148, 149, 158, 160, 191, 191, 244, 245, 347, 348, 418, 421, 448, 449, 475, 476, 478, 479, 632, 635, 728, 729, 749, 756, 762, 771, 795, 796, 830, 831, 884, 885, 915, 916, 981, 984, 989, 989, 1112, 1116, 1120, 1122, 1170, 1189, 1294, 1303, 1307, 1363, 1369, 1376, 1382, 1391, 1399, 1416, 1484, 1495, 1534, 1545, 1564, 1565, 3245, 3246], "ζ = 1/2": [33, 39, 44, 53, 58, 64, 65, 77, 81, 84, 87, 99, 102, 108, 112, 120, 121, 126, 128, 132, 136, 144, 149, 150, 157, 158, 188, 188, 244, 245, 348, 348, 418, 421, 448, 449, 475, 475, 478, 479, 631, 636, 728, 728, 749, 756, 762, 770, 795, 796, 830, 831, 884, 885, 915, 916, 982, 983, 989, 989, 1112, 1116, 1120, 1122, 1173, 1188, 1295, 1304, 1312, 1361, 1369, 1375, 1384, 1388, 1400, 1419, 1481, 1494, 1535, 1547, 1563, 1564, 3245, 3246]}, "(0, ζ, 0)": {"ζ = 0": [0, 0, 0, 48, 60, 65, 68, 75, 79, 86, 86, 95, 108, 109, 113, 118, 124, 126, 128, 131, 135, 141, 147, 151, 157, 167, 193, 195, 243, 248, 346, 347, 418, 421, 448, 448, 475, 475, 478, 479, 633, 634, 728, 729, 749, 756, 762, 771, 795, 796, 830, 830, 884, 885, 915, 915, 980, 984, 989, 990, 1113, 1116, 1120, 1124, 1167, 1188, 1297, 1297, 1306, 1362, 1369, 1372, 1386, 1392, 1398, 1411, 1487, 1498, 1532, 1544, 1566, 1566, 3245, 3246], "ζ = 1/4*": [20, 26, 46, 56, 61, 64, 70, 72, 79, 87, 89, 97, 102, 110, 114, 118, 122, 125, 129, 132, 135, 141, 145, 152, 158, 164, 189, 192, 244, 247, 347, 348, 417, 421, 447, 449, 475, 476, 478, 479, 633, 634, 728, 729, 749, 756, 762, 771, 795, 796, 830, 830, 884, 885, 915, 916, 981, 984, 988, 990, 1112, 1117, 1121, 1123, 1170, 1188, 1294, 1303, 1307, 1360, 1369, 1373, 1384, 1391, 1400, 1415, 1485, 1495, 1534, 1545, 1565, 1565, 3245, 3246], "ζ = 1/2": [32, 45, 49, 53, 59, 63, 71, 81, 87, 89, 92, 95, 102, 109, 115, 118, 123, 125, 129, 132, 136, 138, 146, 151, 159, 160, 185, 188, 244, 247, 348, 350, 416, 420, 448, 449, 475, 476, 477, 478, 633, 634, 729, 729, 749, 756, 762, 770, 795, 796, 830, 830, 885, 885, 915, 916, 981, 983, 988, 990, 1111, 1116, 1122, 1123, 1172, 1188, 1294, 1304, 1310, 1358, 1369, 1374, 1383, 1391, 1401, 1419, 1483, 1492, 1536, 1547, 1564, 1565, 3245, 3246]}, "(0, 0, ζ)": {"ζ = 0": [0, 0, 0, 48, 59, 65, 68, 79, 80, 86, 91, 95, 108, 108, 111, 118, 124, 124, 128, 131, 141, 141, 147, 151, 153, 160, 193, 198, 243, 246, 345, 347, 418, 421, 448, 448, 475, 477, 479, 479, 631, 634, 728, 728, 749, 756, 764, 771, 795, 796, 830, 830, 884, 887, 913, 915, 981, 984, 989, 990, 1116, 1117, 1120, 1124, 1167, 1180, 1297, 1297, 1306, 1328, 1367, 1369, 1383, 1392, 1398, 1411, 1487, 1499, 1532, 1542, 1566, 1570, 3245, 3246], "ζ = 1/4*": [18, 25, 37, 44, 62, 63, 68, 77, 82, 86, 89, 98, 106, 109, 111, 116, 123, 125, 128, 131, 139, 142, 146, 150, 155, 159, 193, 197, 244, 245, 345, 347, 418, 421, 447, 448, 475, 477, 478, 479, 630, 634, 728, 728, 749, 756, 764, 770, 795, 796, 830, 831, 884, 887, 913, 916, 981, 984, 989, 990, 1116, 1117, 1120, 1124, 1168, 1179, 1297, 1299, 1306, 1325, 1367, 1369, 1383, 1391, 1398, 1412, 1485, 1500, 1533, 1541, 1566, 1569, 3245, 3246], "ζ = 1/2": [29, 35, 47, 48, 58, 63, 69, 76, 82, 85, 93, 97, 105, 108, 113, 113, 122, 126, 126, 133, 137, 143, 145, 149, 155, 158, 194, 195, 244, 245, 346, 347, 419, 420, 447, 448, 476, 477, 478, 479, 630, 634, 728, 728, 749, 755, 764, 770, 795, 796, 830, 831, 884, 887, 913, 916, 981, 984, 989, 990, 1116, 1117, 1120, 1124, 1170, 1178, 1297, 1303, 1304, 1323, 1368, 1369, 1383, 1390, 1398, 1413, 1484, 1502, 1535, 1540, 1566, 1569, 3245, 3246]}}, "density_of_states": {"bin_width_cm-1": 200, "percent_of_modes": [33, 5, 10, 12, 12, 7, 10, 9, 0, 0, 0, 0, 0, 0, 0, 0, 2]}, "mean_frequency_cm-1": 720, "mean_frequency_by_element_cm-1": {"K": 116, "C": 907, "O": 484, "N": 792, "H": 1657}, "debye_temperature_of_the_mean_frequency_K": 1382, "widest_gap_cm-1": 1668, "branch_groups": [{"branches": 26, "range_cm-1": [0, 168], "kinetic_energy_percent": {"O": 47, "K": 23, "N": 19, "C": 10}}, {"branches": 2, "range_cm-1": [183, 201], "kinetic_energy_percent": {"C": 37, "O": 36, "N": 23}}, {"branches": 2, "range_cm-1": [242, 249], "kinetic_energy_percent": {"O": 75, "N": 14}}, {"branches": 2, "range_cm-1": [345, 350], "kinetic_energy_percent": {"N": 39, "O": 31, "C": 26}}, {"branches": 2, "range_cm-1": [416, 422], "kinetic_energy_percent": {"O": 68, "N": 23}}, {"branches": 2, "range_cm-1": [447, 450], "kinetic_energy_percent": {"O": 71, "N": 27}}, {"branches": 4, "range_cm-1": [475, 480], "kinetic_energy_percent": {"O": 45, "C": 27, "N": 27}}, {"branches": 2, "range_cm-1": [630, 636], "kinetic_energy_percent": {"O": 33, "N": 28, "C": 21, "H": 18}}, {"branches": 2, "range_cm-1": [728, 730], "kinetic_energy_percent": {"C": 44, "O": 30, "N": 24}}, {"branches": 4, "range_cm-1": [749, 771], "kinetic_energy_percent": {"N": 73, "O": 15, "C": 11}}, {"branches": 2, "range_cm-1": [794, 796], "kinetic_energy_percent": {"O": 44, "C": 34, "N": 21}}, {"branches": 2, "range_cm-1": [828, 833], "kinetic_energy_percent": {"O": 69, "N": 19, "C": 12}}, {"branches": 2, "range_cm-1": [884, 888], "kinetic_energy_percent": {"N": 49, "O": 46}}, {"branches": 2, "range_cm-1": [913, 916], "kinetic_energy_percent": {"H": 65, "C": 30}}, {"branches": 4, "range_cm-1": [980, 990], "kinetic_energy_percent": {"N": 50, "O": 24, "C": 23}}, {"branches": 4, "range_cm-1": [1110, 1130], "kinetic_energy_percent": {"C": 45, "O": 28, "H": 16, "N": 11}}, {"branches": 2, "range_cm-1": [1167, 1191], "kinetic_energy_percent": {"O": 58, "C": 28, "N": 13}}, {"branches": 10, "range_cm-1": [1294, 1419], "kinetic_energy_percent": {"N": 47, "C": 26, "O": 16, "H": 10}}, {"branches": 2, "range_cm-1": [1479, 1508], "kinetic_energy_percent": {"N": 52, "C": 29, "O": 17}}, {"branches": 4, "range_cm-1": [1532, 1577], "kinetic_energy_percent": {"C": 63, "N": 31}}, {"branches": 2, "range_cm-1": [3245, 3247], "kinetic_energy_percent": {"H": 91}}], "zero_point_energy_meV_per_atom": 133.9, "vibrational_free_energy_meV_per_atom": {"50 K": 134, "100 K": 131, "200 K": 121, "298 K": 106, "600 K": 34, "1000 K": -106}, "vibrational_entropy_J_per_K_mol_atoms": {"50 K": 2.5, "100 K": 6.4, "200 K": 12.5, "298 K": 17.1, "600 K": 28.3, "1000 K": 38.8}, "isochoric_heat_capacity_J_per_K_mol_atoms": {"50 K": 4.2, "100 K": 7.2, "200 K": 10.4, "298 K": 13.0, "600 K": 18.8, "1000 K": 22.0}, "isochoric_specific_heat_at_298_K_J_per_g_K": 0.861, "mean_on_site_force_constant_N_per_m": {"K": 34, "C": 805, "O": 393, "N": 727, "H": 233}, "rms_displacement_along_one_axis_at_298_K_Å": {"K": 0.169, "C": 0.168, "O": 0.192, "N": 0.176, "H": 0.268}, "rms_displacement_along_one_axis_at_0_K_Å": {"K": 0.066, "C": 0.067, "O": 0.078, "N": 0.069, "H": 0.148}, "rms_displacement_by_axis_at_298_K_Å": {"K": {"a": 0.173, "b": 0.153, "c": 0.175}, "C": {"a": 0.168, "b": 0.154, "c": 0.168}, "O": {"a": 0.195, "b": 0.176, "c": 0.213}, "N": {"a": 0.186, "b": 0.162, "c": 0.161}, "H": {"a": 0.24, "b": 0.223, "c": 0.271}}}, "ground_state": {"method": "r²SCAN", "program": "dft", "energy_above_hull_meV_per_atom": 711, "magnetic_order": "none"}, "notes_on_the_results": {"notes": ["The zone's boundary is listed only where a wave doubles the cell. The softest mode there has 41% of its kinetic energy on O, 30% on K and 21% on N."]}, "run_times": {"this_property": ["r²SCAN single point, 379 runs: from 7 s (28 atoms, 4×4×4 k-mesh) to 41 s (56 atoms, 32 k-points) on 16 vCPUs, summing to 2.1 h.", "r²SCAN DFPT permittivity and Born charges with their ground state (28 atoms, 48 k-points, further k-points of its own for the field's response): 19 s on 16 vCPUs (Intel Xeon).", "phonopy, phonon spectrum and thermal properties from given force constants (28 atoms): 15 s on 4 vCPUs (AMD EPYC).", "phonopy, phonon density of states from given force constants (28 atoms): 6 s on 4 vCPUs (AMD EPYC).", "phonopy, phonon dispersion from given force constants (28 atoms): 2 s on 4 vCPUs (AMD EPYC).", "Together these used 34 vCPU-hours."]}}